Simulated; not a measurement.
{"series": "the O 1s line of O that is bonded to two Al and one Ta at an interface, from that of the amorphous Al₂O₃ there, by the stack", "what_changes": "the stack, and the atom's own place and strain", "about": "These values are gathered from the members' own records, and the series may have further members that aren't given here. A pair of members is compared in the methods that have both. The methods disagree on it if two put it in opposite orders, each by more than any stated margin, and it's otherwise too close to tell if one is within that margin. Signs are counted likewise. A percentage is null where the mean size is within the margin. Agreement between methods doesn't show that they're right.", "quantities": [{"quantity": "its shift, in eV", "methods_and_checks": ["XPS binding energies by ΔSCF in VASP 6.6.1, with plane waves to 420 eV and PAW potentials, in the meta-GGA r²SCAN, the meta-GGA LAK and the GGA PBEsol, each self-consistent. A binding energy is the total energy with one core electron taken from one atom, less the ground state's, with the atoms held. The valence electrons relax about the hole. The hole is spherical and has no spin, and the other core electrons are frozen, so there are no multiplets, spin–orbit splittings, satellites or widths. The structures were relaxed beforehand in our DFT code's r²SCAN. The runs have the one k-point (¼, ¼, 0), 0.2 eV of Gaussian smearing and no spin. The electron goes to the Fermi level, so the cell stays neutral. The hole's periodic images are removed by this study's own model of a Gaussian charge between grounded plates, with the oxide's calculated optical permittivity. The metal's electrons screen the hole, partly on its own atom, whose gain is counted in the bands within about 1 eV of the Fermi level. Holes are made only in the metal and within about 5.5 Å of it, since in so small a cell a further one and its images can pull the oxide's conduction band down to the Fermi level. Each binding energy is calculated as a difference from the same line in a gas, and put on an absolute scale by the measured O 1s at 539.9 eV in H₂O (as given in Huang, J. Chem. Theory Comput., 20, 7990, 2024). A shift uses no measured value. Against measurements, this study's HSE06 values (r²SCAN's at metals) were off on average by 0.32 eV (28.4%) in 55 shifts of atoms at interfaces or defects (with the right sign in 50 of the 51 of 0.3 eV or more), 0.33 eV (12.1%) in 16 shifts between layers (with the right sign in 16 of the 16 of 0.3 eV or more) and 0.42 eV (42% of a typical shift of 1 eV) in 38 lines counted from another element's or from a metal's Fermi level. Our marks are 25% with nine right signs in ten for each of the first two groups, and 0.5 eV for the third. By those, the first misses. Without GeO₂'s values, whose miss led us to change Ge's PAW file, the first group was 0.29 eV (26.6%) off, and the first misses. 49 more measured values have no calculated one. A measured peak's assignment to a bonding is itself often inferred, and some were measured on another shell, as Ga's and Ge's 3d. Of the shifts in the first two groups, O's 12 were 0.50 eV (32.1%) off. As a test of the frozen core, HSE06's shifts between gas molecules were set against all-electron ΔSCF in PySCF: O 1s was, on average over 15 shifts, 0.02 eV (1%) off. Each value is one atom's, in one small model, and atoms of one bonding differ by a few tenths of an eV in a glass. The core is frozen but for the hole."], "members": [{"member": "O191 in a stack of amorphous Al₂O₃ between TaN(001) electrodes, 1.9 Å into the amorphous Al₂O₃ from the electrode's outer plane at interface 1", "note": "At a gate the oxide's mean line has the screening of up to three holes, which the metal screens unevenly, so it's uncertain by a few tenths of an eV.", "r²SCAN": -1.16, "LAK": -1.17, "PBEsol": -1.02}, {"member": "O326 in a stack of amorphous Al₂O₃ between TaN(001) electrodes with 4.8 more O per nm², 1.9 Å into the amorphous Al₂O₃ from the electrode's outer plane at interface 2", "note": "In r²SCAN this glass's bands lie about 0.4 eV higher in its middle than near its faces, which a charged defect feels. At a gate the oxide's mean line has the screening of up to three holes, which the metal screens unevenly, so it's uncertain by a few tenths of an eV.", "r²SCAN": -0.42, "LAK": -0.39, "PBEsol": -0.4}], "agreement": {"margin": 0.1, "all methods": {"on_each_member's_sign": {"agree": 2, "disagree": 0}, "on_each_pair's_order": {"agree": 1, "disagree": 0}}, "LAK against r²SCAN": {"on_each_member's_sign": {"agree": 2, "disagree": 0}, "on_each_pair's_order": {"agree": 1, "disagree": 0}, "mean_difference": 0.01, "mean_absolute_difference_as_percent_of_the_mean_size": 2.5, "mean_absolute_difference_in_changes_between_members_as_percent_of_their_mean_size": 5.4}, "PBEsol against r²SCAN": {"on_each_member's_sign": {"agree": 2, "disagree": 0}, "on_each_pair's_order": {"agree": 1, "disagree": 0}, "mean_difference": 0.08, "mean_absolute_difference_as_percent_of_the_mean_size": 10.1, "mean_absolute_difference_in_changes_between_members_as_percent_of_their_mean_size": 16.2}}}]}